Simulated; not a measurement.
{"formula": "ScHTe", "space_group": "P-6m2", "property": "band gap under pressure", "method": {"name": "r²SCAN, from cells of slightly less and more volume with the shape and atoms relaxed, at 0 K", "program": "dft", "known_error": "In our tests of r²SCAN on nine mostly stiff crystals without moments, the gap's dE/d ln V was on average 1.0 eV from the measured one and its dE/dP 7 meV per GPa, though a soft crystal's error per GPa can be many times that."}, "notes": ["The slopes leave out spin–orbit coupling, which can change them."], "caution": "Some of these results are doubtful; see the notes after them.", "structure": {"cell": {"a": 3.795, "c": 4.017}, "sites": [["Sc", "1a", 0, 0, 0], ["H", "1c", "1/3", "2/3", 0], ["Te", "1f", "2/3", "1/3", 0.5]], "relaxed_in": "r²SCAN", "starting_structure": "a calculated one, made by putting other elements into a structure from the Materials Project or the Crystallography Open Database and relaxing it with the learned potential PET-OMat"}, "values": {"gap_slope_with_pressure_meV_per_GPa": -10.3, "gap_slope_with_log_volume_eV": 0.83, "least_direct_gap_slope_with_log_volume_eV": 0.46, "hydrostatic_bulk_modulus_GPa": 80.4}, "ground_state": {"method": "r²SCAN", "program": "dft", "energy_above_hull_meV_per_atom": 14, "band_gap_eV": 0.83, "band_gap_with_spin_orbit_eV": 0.78, "magnetic_order": "none"}, "notes_on_the_results": {"notes": ["With 2% less and more volume (steps of 0.02 in ln V), and the shape and atoms relaxed, the pressure changes by +1.67 and −1.54 GPa, which is a bulk modulus of 80.4 GPa. Each 1% of volume changes a by 0.34% and c by 0.31%.", "The r²SCAN gap changes by −17 meV when squeezed and by +16 meV when stretched, so dE/d ln V is 0.83 eV and dE/dP is −10.3 meV per GPa.", "The least direct gap changes by −10 meV when squeezed and by +9 meV when stretched, so its dE/d ln V is 0.46 eV and its dE/dP is −5.7 meV per GPa.", "A slope of under 1 eV in the volume is within the method's error, so even its sign is unsure.", "The remaining notes are on the crystal's structure and ground state.", "Without spin–orbit coupling, a narrow gap in r²SCAN of a compound of Sb, Te, Hg or Tl can be too wide as well as too narrow."]}, "run_times": {"this_property": ["r²SCAN relaxation in a fixed cell, 5 runs (3 atoms, 900 k-points, 1 step): 7 to 10 s each on 4 vCPUs (Intel Xeon), summing to 44 s.", "r²SCAN single point with band energies, 3 runs (3 atoms, 8×8×8 k-mesh, bands at 60 k-points): 6 s each on 4 vCPUs (Intel Xeon), summing to 18 s.", "Together these used 4.1 vCPU-minutes."]}}